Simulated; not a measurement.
{"formula": "C3H5AgOS2", "space_group": "P2_1/c", "property": "lattice thermal conductivity", "of": {"temperature_K": 300}, "method": {"name": "the phonons' Boltzmann equation with three-phonon, four-phonon and isotope scattering, and wave-like tunnelling between branches, on forces from r²SCAN+rVV10", "program": "The DFT code, phono3py 4.13 and FourPhonon 1.3, with our own scripts for the force constants", "known_error": "In our tests near 300 K, some in PBEsol, crystals that were too anharmonic for this method or had imaginary modes came out at 0.3 to 4 times the measured value."}, "notes": ["An element's sites are numbered in the order in which the structure lists them.", "Wavevectors q are in the reciprocal axes of the conventional cell.", "The remaining notes are on the crystal's structure and ground state.", "r²SCAN+rVV10 puts Cu's and Ag's filled d levels too high, so such a compound's gap is typically 0.6 to 1.1 eV too narrow, and can close."], "caution": "Some of these results are doubtful; see the notes after them.", "values": {"conductivity_W_per_m_K": null}, "structure": {"cell": {"a": 12.277, "b": 6.184, "c": 7.672, "beta": 104.67}, "sites": [["Ag", "4e", 0.0821, 0.1237, 0.4255], ["H", "4e", 0.3173, 0.5167, 0.6404], ["H", "4e", 0.393, 0.0119, 0.9732], ["H", "4e", 0.4043, 0.6109, 0.2109], ["H", "4e", 0.4924, 0.6633, 0.0654], ["H", "4e", 0.507, 0.6817, 0.763], ["C", "4e", 0.1963, 0.6508, 0.3005], ["C", "4e", 0.3594, 0.6051, 0.5525], ["C", "4e", 0.4463, 0.7621, 0.6541], ["O", "4e", 0.2753, 0.7376, 0.433], ["S", "4e", 0.0971, 0.6665, 0.6943], ["S", "4e", 0.2014, 0.1131, 0.7432]], "relaxed_in": "r²SCAN+rVV10", "starting_structure": "a measured one from the Crystallography Open Database"}, "ground_state": {"method": "r²SCAN+rVV10", "program": "dft", "energy_above_hull_meV_per_atom": 168, "magnetic_order": "none"}, "notes_on_the_results": {"notes": ["The conductivity isn't settled, since the calculation gives its phonons a mean width of 42.5% of their frequencies, counting none as over 100%, which is too wide for the method, whose limit is 8%. That width may be the method's error, since the crystal has stiff bonds, with phonons up to 3145 cm⁻¹, and where such bonds swing, as in a molecular ion, this method can overstate four-phonon scattering. Without four-phonon scattering, whose calculated rates are unsure once they are so high, the mean width would be 4.8%. The fitted force constants give no imaginary phonon.", "Much of the heat would pass by tunnelling between modes, which this method overestimates in a crystal of weakly bound layers, chains or molecules. The solution itself came to 1.61 W/(m K), as a mean over directions. That and the figures below may be far off, and count as no values. In our tests, crystals that were too anharmonic mostly came out at 0.4 to 0.9 times their measured conductivities, but CuI at 4 times. The force constants were fitted to the forces in 70 randomly displaced supercells, with Born charges found by perturbation theory with r²SCAN.", "By direction, the solution came to 1.62 W/(m K) along a, 1.42 along b and 2.07 along c, and its principal values are 1.09, 1.42 and 2.31. The lowest lies 26° from the normal to b and c. The lowest isn't settled, since much of it is tunnelling between modes, which this method overestimates across weakly bound layers or chains.", "The heat capacity is 1.69 MJ/(m³ K). In displacements as large as classical thermal motion's, the cubic forces are 14% of the harmonic ones. The strongest bonds set that figure, which says little of a loosely held atom. Over all the modes, most of which carry little heat, the phonons' widths are on average 42.5% of their frequencies, and would be 4.8% without four-phonon scattering. Four-phonon collisions make 54% of the scattering of those that carry the heat.", "Half of the heat is carried by phonons below 25 cm⁻¹, and nine tenths below 70, in a spectrum that reaches 3145 and whose widest gap runs from 1505 to 3025. Half is carried by free paths of over 3.9 nm, in modes that hold 0.50% of the heat capacity. Half is carried by phonons that are faster than 1.4 km/s, and half by those that live longer than 2.8 ps. These medians follow whichever modes still carry the heat, so more scattering can raise them.", "By frequency, 37% of the heat is carried below 20 cm⁻¹, and from there, in steps of 10 cm⁻¹, the shares are 30, 13, 3, 4, 4, 2, 2 and 2%, with 5% above 100. By branch, counted from the lowest at each wavevector, the first 6 carry 28, 30, 19, 2, 2 and 1%, and the other 138 together 17%.", "These are the 8 modes with the largest shares of the heat on this mesh of 105 wavevectors, each with its number of equivalent wavevectors, its frequency, speed and lifetime, and their joint share: branch 2 at q = (0, 1/7, 0), ×2, 14 cm⁻¹, 1.7 km/s, 16 ps, 8.0%; branch 3 at q = (0, 0, 1/5), ×2, 25 cm⁻¹, 2.3 km/s, 6.4 ps, 6.5%; branch 1 at q = (1/3, 0, −1/5), ×2, 17 cm⁻¹, 1.4 km/s, 13 ps, 5.3%; branch 1 at q = (0, 1/7, 1/5), ×4, 17 cm⁻¹, 1.4 km/s, 8.6 ps, 5.2%; branch 1 at q = (0, 1/7, 0), ×2, 12 cm⁻¹, 1.5 km/s, 10 ps, 3.8%; branch 2 at q = (1/3, 1/7, −1/5), ×4, 22 cm⁻¹, 1.3 km/s, 5.9 ps, 3.4%; branch 2 at q = (1/3, 0, 0), ×2, 16 cm⁻¹, 1.4 km/s, 7.2 ps, 3.3%; branch 1 at q = (0, 0, 1/5), ×2, 15 cm⁻¹, 1.6 km/s, 5.5 ps, 3.0%. The modes nearest Γ also stand for the longer waves that the mesh misses, so their shares, and those of the lowest frequencies, depend on the mesh. The four-phonon rates are sampled at random, so the lifetime and share of a mode that is scattered mostly that way can be far off.", "It would be 18% higher without four-phonon scattering, the same with one isotope of each element, and the same by relaxation times, which treat every collision as resisting the flow. Tunnelling between modes gives 92% of it, or 1.5 W/(m K), which is left out of the shares of the heat above. In grains of 100 nm, whose walls scatter every phonon, it is 1.60 W/(m K), or 99% as much. That includes 1.5 W/(m K) of tunnelling, which was calculated again with the walls' scattering added to the modes' widths. Of the heat in those grains, tunnelling aside, half is carried below 25 cm⁻¹ and nine tenths below 76, and the lowest three branches carry 75%. Tunnelling isn't calculated again for the mean values without four-phonon scattering and with one isotope of each element, but is held at 1.5 W/(m K).", "By the fitted force constants, the lowest optical mode at Γ is 35 cm⁻¹, with 68% of its kinetic energy on Ag and 21% on S (11% on S1); and the lowest mode of the waves that double the cell, at q = (1/2, 0, 0), is 17 cm⁻¹, moving the atoms mostly along c, with 55% of its kinetic energy on Ag, 28% on S (14% on S2 and 13% on S1) and 11% on C. Under 40 cm⁻¹ the fit can be off by tens of cm⁻¹, and can hide a weak instability. A mode can be low because its atoms are heavy, so these shares needn't show which atom is held most loosely.", "At 300 K its phonons are strongly damped. Heat then also shifts their frequencies, which is left out, and can change the value by a third or more. The widths and the four-phonon share may be too high, and the conductivity too low, since the crystal has stiff bonds, with phonons up to 3145 cm⁻¹, and where such bonds swing, as in a molecular ion, this method can overstate four-phonon scattering. Hydrogen's zero-point motion is large, and its effect on the force constants is left out. In our test, r²SCAN gave LiH 1.5 times its measured conductivity, and NaH 3 times a pressed pellet's.", "A separate calculation of its harmonic spectrum, by frozen waves, found no imaginary mode at its own wavevectors.", "The remaining notes are on the crystal's structure and ground state.", "Its volume ends 5% smaller than in the measured structure from which it began. The calculation leaves out thermal and zero-point expansion."]}, "run_times": {"this_property": ["Drawing of randomly displaced supercells: 8 s on 4 vCPUs (AMD EPYC).", "r²SCAN+rVV10 single point, 74 runs: from 10 s (144 atoms, 2 k-points) to 62 s (240 atoms, 2 k-points) on 16 vCPUs, summing to 29 min.", "r²SCAN DFPT permittivity and Born charges with their ground state (48 atoms, 36 k-points, further k-points of its own for the field's response): 37 s on 16 vCPUs (Intel Xeon).", "phono3py and FourPhonon, phonon Boltzmann transport with three-phonon scattering and randomly sampled four-phonon processes, after a fit of force constants to given forces (48 atoms, 105 three-phonon q-points): 20 min on 16 vCPUs (Intel Xeon).", "Together these used 13 vCPU-hours."]}}